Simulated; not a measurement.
{"series": "Ti in place of the oxide's cation, in a stack of amorphous HfO₂ between TiN(001) electrodes, by its depth", "what_changes": "its depth", "about": "These values are gathered from the members' own records, and the series may have further members that aren't given here. A pair of members is compared in the methods that have both. The methods disagree on it if two put it in opposite orders, each by more than any stated margin, and it's otherwise too close to tell if one is within that margin. Signs are counted likewise. A percentage is null where the mean size is within the margin. Agreement between methods doesn't show that they're right.", "quantities": [{"quantity": "the formation energy at the electrode's Fermi level, with atoms from their elements, in eV", "methods_and_checks": ["Plane-wave PAW DFT, with waves that fade out about a cutoff of 510 eV and end at 561, a shifted 2×2×1 k-mesh and 0.2 eV of Gaussian smearing, extrapolated to none. The meta-GGA r²SCAN relaxed all the atoms, and so did the screened hybrid HSE06 for a defect that was put over 3.5 Å into the oxide. The other values, with the meta-GGA LAK's and the GGA PBEsol's, are single points on r²SCAN's structures. Each functional's last run had a search for lower electronic states, and a free spin unless a note says otherwise. A hybrid gives the oxide the widest gap of these, and is the least suited to the metal. Against 10 measured barriers for electrons, in stacks with stoichiometric interfaces, HSE06 was 1.34 eV off on average (42% of their size), mostly too low. That failed our check, as it did no better between like cases than predicting no change. Against 8 measured barriers for electrons, in stacks with oxidised interfaces, HSE06 was 0.80 eV off on average (25% of their size), mostly too low. That failed our check, as it did no better between like cases than predicting no change. A defect's shift of the barrier had the measured sign in 9 of 9 cases in HSE06, as a median over sites, though 7 of those medians were under 0.1 eV. No formation energy or size of a shift was checked. The members also differ in their sites' own bonding. The cell is neutral, so any charge on the defect comes from the electrodes, whose Fermi level sets it. Every value is for this cell's 8.6 × 10¹³ defects per cm², with no correction to a lone defect. Inside the oxide that density favours smaller charges, lowers a positive defect's levels and raises a negative one's. No value has vibrations or temperature. "], "members": [{"member": "2.1 Å from the electrode's outer plane at interface 1, where Hf229 had five O and one N", "note": "The defect's forces on r²SCAN's structure reach 1.0 eV/Å in HSE06, so a relaxation of its own would lower that energy. In HSE06 the spins of far atoms differ from the clean stack's, which adds noise to that energy.", "HSE06": 0.72, "LAK": 0.57, "r²SCAN": 0.75, "PBEsol": 0.78}, {"member": "8.7 Å from the electrode's outer plane at interface 2, in the amorphous HfO₂, where Hf134 had six O", "note": "Its charge state is −1 in HSE06, LAK and r²SCAN.", "HSE06": 0.52, "LAK": 0.71, "r²SCAN": 0.95}], "agreement": {"margin": 0.05, "all methods": {"on_each_member's_sign": {"agree": 2, "disagree": 0}, "on_each_pair's_order": {"agree": 0, "disagree": 1}}, "LAK against HSE06": {"on_each_member's_sign": {"agree": 2, "disagree": 0}, "on_each_pair's_order": {"agree": 0, "disagree": 1}, "mean_difference": 0.02, "mean_absolute_difference_as_percent_of_the_mean_size": 27.4, "mean_absolute_difference_in_changes_between_members_as_percent_of_their_mean_size": 170.0}, "r²SCAN against HSE06": {"on_each_member's_sign": {"agree": 2, "disagree": 0}, "on_each_pair's_order": {"agree": 0, "disagree": 1}, "mean_difference": 0.23, "mean_absolute_difference_as_percent_of_the_mean_size": 37.1, "mean_absolute_difference_in_changes_between_members_as_percent_of_their_mean_size": 200.0}}}]}